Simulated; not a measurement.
{"formula": "Y4SbPTe2", "space_group": "P2/m", "property": "optical response and colour of a metal", "method": {"name": "r²SCAN+rVV10", "program": "dft", "known_error": "In our tests on 21 metals, its reflectance near 633 nm missed the measured one by 4 percentage points in the median, but by 19 to 28 in copper, TiN and AuAl₂, and in an earlier test by 38 in VN."}, "notes": ["The spectrum is that of independent particles, without local fields or spin–orbit coupling. The free electrons' damping isn't calculated, but taken as 0.1 eV. The transitions between bands are smeared by 0.1 eV, and their lifetimes, which would smooth peaks and dips, are left out.", "A reflectance is a flat surface's at normal incidence, and the colour is that of its mirror reflection in daylight. They and ε are means over polarisations. The film is free-standing and has that mean ε, and the sunlight is AM1.5G. The sphere is far smaller than the wavelength, and a value for a range is a mean over photon energy.", "The lowest plasmon is taken as the first energy at which ε₁ rises through zero with an ε₂ under 2, or under 5 if that zero is sharp. The strongest peak of energy loss can lie far higher."], "values": {"unscreened_plasma_energy_of_free_electrons_eV": 3.57, "least_unscreened_plasma_energy_over_polarisations_eV": 3.07, "polarisation_of_plasmon_and_onset": "in the direction in which the crystal conducts best", "lowest_plasmon_eV": 1.44, "interband_onset_eV": null, "width_of_clear_window_above_plasmon_eV": 0.0, "reflectance_percent": {"450 nm": 30, "550 nm": 28, "633 nm": 26, "650 nm": 26}, "permittivity_at_633_nm": {"ε1": 6.1, "ε2": 5.3}, "interband_ε2": {"0.5 eV": 14, "0.75 eV": 4.9, "1 eV": 5.8, "1.25 eV": 5.7, "1.5 eV": 4.0, "2 eV": 5.2, "3 eV": 7.0, "5 eV": 9.4}, "colour_CIELAB": {"L*": 60, "a*": -2, "b*": -3, "C*": 4}, "sunlight_absorbed_by_an_opaque_piece_percent": 63, "daylight_through_a_10_nm_film_percent": 53, "width_of_hyperbolic_range_eV": 0.0, "absorption_of_a_small_sphere_in_water_um2_per_um3": {"400 to 700 nm": 12, "700 to 1350 nm": 14}, "mean_interband_ε2_from_800_to_2500_nm": 6.0}, "structure": {"cell": {"a": 7.38, "b": 4.233, "c": 7.464, "beta": 108.95}, "sites": [["Y", "2m", 0.2768, 0, 0.7824], ["Y", "2n", 0.26, 0.5, 0.2271], ["Sb", "1a", 0, 0, 0], ["P", "1e", 0.5, 0.5, 0], ["Te", "1f", 0, 0.5, 0.5], ["Te", "1g", 0.5, 0, 0.5]], "relaxed_in": "r²SCAN+rVV10", "starting_structure": "a calculated one from the Alexandria database"}, "ground_state": {"method": "r²SCAN+rVV10", "program": "dft", "energy_above_hull_meV_per_atom": 29, "magnetic_order": "none"}, "notes_on_the_results": {"notes": ["The free electrons' plasma energy is 3.57 eV (4.0 along b, 3.6 at 6° from a and 3.1 nearly perpendicular to the ab plane). The plasmon is given for light polarised in the direction in which the crystal conducts best. With the transitions between bands, the lowest plasmon lies at 1.44 eV, where that polarisation's ε₁ rises through zero and ε₂, with the free electrons' part, is 2.8. With such a loss a zero counts only if its width is under a fifth of its energy, and this one's width is 0.28 eV, which depends on the assumed damping.", "Up to 8 eV, the mean ε₂ of the transitions between bands has a local peak of 10 at 4.5 eV. For light polarised in the direction in which the crystal conducts best, the ε₂ of the transitions between bands is already over 1 at 0.3 eV, the lowest energy that is looked at, so no onset is given. It is over 1 at the plasmon, so no clear window, in which it would stay under 1, opens there.", "At 633 nm, depending on the polarisation, the reflectance runs from 24 to 30%, a contrast of 6 points.", "Between 0.5 and 5 eV, a small sphere of it in water absorbs with its most prominent peak at 1.31 eV, where its cross-section for each volume is 22 μm² per μm³ and ε is −2.5 + 3.5i for the polarisation that absorbs most. By 5 eV that cross-section has risen further, to 43. The sphere's plasmon needs ε₁ near −3.5 and a small ε₂.", "From 0.84 eV to 1.43 eV, ε₁ is negative for one polarisation and positive for another, and that is the widest of several such stretches. But to count as hyperbolic it has to be larger in size than ε₂ in both, and no such range is 0.05 eV wide. Within that stretch it comes nearest at 1.35 eV, where ε is −1.7 + 3.2i along b and 3.0 + 6.2i nearly perpendicular to the ab plane."]}, "run_times": {"this_property": ["r²SCAN+rVV10 single point with independent-particle optics (8 atoms, 250 k-points, 130 bands, k·p interpolation between the k-points): 38 s on 16 vCPUs (AMD EPYC)."]}}